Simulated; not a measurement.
{"formula": "C10H14CdN4O4", "space_group": "P-1", "property": "Seebeck coefficient against doping and temperature", "of": {"carriers": "electrons"}, "method": {"name": "Boltzmann equation at a constant relaxation time, on HSE06's bands with spin–orbit coupling, as our own script fitted them to its levels and r²SCAN's", "program": "The DFT code and BoltzTraP2 26.3.1", "known_error": "In our only tests with gaps over 1 eV in r²SCAN, on three oxides and TiCoSb, whose gaps reach 2.2 eV, it fell short of all 14 measured coefficients, typically by a third."}, "notes": ["BoltzTraP2 interpolated the bands from 527 k-points that symmetry leaves distinct, and misses further points near the edges by about 3 meV.", "Each mass is that of one parabolic band with as many electrons and the same conductivity or Seebeck coefficient.", "The values without an axis are for grains of all orientations side by side. In so low a symmetry the axes are the conductivity's principal ones, which are found anew at each doping and temperature.", "While one sign of carrier conducts, the coefficient depends on how the relaxation time changes with energy, and not on its length. The second set of values has scattering in proportion to the density of states, which in doped crystals missed measurements by more, nearly always falling short, and sometimes had the wrong sign.", "The highest power factor is sought among the dopings of 10¹⁷ to 10²¹ per cm³ that give the coefficient the carriers' own sign, and leave the Fermi level within 0.5 eV of the gap.", "Doping only moves the Fermi level in the static crystal's bands, which is crude at 10²¹ per cm³. Phonon drag and polarons are left out, and whether the crystal can be so doped or so heated isn't calculated.", "The remaining notes are on the crystal's structure and ground state.", "The gap in r²SCAN+rVV10 is typically 20 to 30% too narrow, by our tests."], "caution": "Some of these results are doubtful; see the notes after them.", "structure": {"cell": {"a": 5.13, "b": 7.584, "c": 8.948, "alpha": 67.68, "beta": 89.49, "gamma": 73.84}, "sites": [["Cd", "1a", 0, 0, 0], ["C", "2i", -0.0058, 0.6474, 0.6953], ["C", "2i", 0.0896, 0.7784, 0.7394], ["C", "2i", 0.2041, 0.3964, 0.2026], ["C", "2i", 0.4417, 0.7821, 0.3828], ["C", "2i", 0.4262, 0.1933, 0.7724], ["O", "2i", 0.1981, 0.1615, 0.7783], ["O", "2i", 0.4507, 0.7899, 0.1129], ["N", "2i", 0.041, 0.1883, 0.1397], ["N", "2i", 0.2195, 0.2948, 0.1069], ["H", "2i", 0.058, 0.5924, 0.6022], ["H", "2i", 0.2404, 0.8531, 0.6898], ["H", "2i", 0.2346, 0.7749, 0.3703], ["H", "2i", 0.328, 0.4944, 0.19], ["H", "2i", 0.3488, 0.2807, 0.0192], ["H", "2i", 0.4406, 0.9055, 0.4175], ["H", "2i", 0.4333, 0.354, 0.5199]], "relaxed_in": "r²SCAN+rVV10", "starting_structure": "a measured one from the Crystallography Open Database"}, "values": {"seebeck_coefficient_microvolt_per_K": null}, "ground_state": {"method": "r²SCAN+rVV10", "program": "dft", "energy_above_hull_meV_per_atom": 172, "magnetic_order": "none"}, "notes_on_the_results": {"notes": ["The fit to HSE06's levels misses by more than our check allows. So the figures are only a guide, and aren't counted as this crystal's values.", "The bands are r²SCAN's, corrected by a fit to HSE06's own levels at 64 k-points. Near the edges the fit misses a point that is left out of it by about 37 meV, on average.", "The bands have a gap of 5.98 eV, against a gap of 4.87 eV in r²SCAN with spin–orbit coupling.", "Within 0.3 eV of their bottom, the conduction bands have minima at the zone-boundary point k = (0, 0.5, 0) (one valley) and at the zone-boundary point k = (0, 0.5, 0) (one valley, 0.22 eV higher). Here k is in the reciprocal axes of the conventional cell. Near the valence band's top the fit misses one of HSE06's own levels by 112 meV. Valleys with a barrier of under 15 meV between them count as one.", "The remaining notes are on the crystal's structure and ground state.", "Its volume ends 8% smaller than in the measured structure from which it began. The calculation leaves out thermal and zero-point expansion."]}, "run_times": {"this_property": ["r²SCAN single point, 2 runs (33 atoms): 5 s (36 k-points) and 12 s (140 k-points) on 16 vCPUs (AMD EPYC).", "r²SCAN single point with band energies, 3 runs (33 atoms, 36 k-points): from 9 s (bands at 15 k-points) to 17 s (bands at 46 k-points) on 16 vCPUs (AMD EPYC), summing to 39 s.", "r²SCAN+SOC single point with band energies, 9 runs (33 atoms, 36 k-points): from 24 s (bands at 97 k-points) to 1.9 min (bands at 98 k-points) on 16 vCPUs, summing to 10 min.", "Gaussian-process model of a hybrid's correction to the bands, 5 runs: 3 to 10 s each on 4 vCPUs (Intel Xeon), summing to 33 s.", "HSE06+SOC single point with band energies, 4 runs (33 atoms, 18 k-points, light settings): from 72 s (bands at 18 k-points) to 3.2 min (bands at 12 k-points) on 16 vCPUs, summing to 7.5 min.", "BoltzTraP2, band interpolation and Boltzmann transport (33 atoms, 14 bands, 527 irreducible k-points): 10 s on 4 vCPUs (Intel Xeon).", "BoltzTraP2, band interpolation and search for valleys (33 atoms, 14 bands, 527 irreducible k-points): 5 s on 4 vCPUs (Intel Xeon).", "Together these used 5.0 vCPU-hours."]}}